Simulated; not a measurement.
{"formula": "C16H20O2P2", "space_group": "P2_1/c", "property": "refractive index and optical absorption", "method": {"name": "r²SCAN+rVV10 by independent particles, moved to HSE06's gap, without excitons, local fields, phonons or spin–orbit coupling", "program": "dft", "known_error": "In our tests on three crystals of molecules or rare-gas atoms the refractive index was 6 to 9% too high, partly because their relaxed cells are denser than the measured ones."}, "notes": ["Local fields, which are strong in a molecule or a molecular ion, would lower the index most along its bonds, and can halve the birefringence, though they hardly changed a carbonate's.", "The onsets rest on HSE06's gap, which is too narrow in such crystals, and leave out excitons, which lower a real edge and so take back much of that error, or reverse it. In our two tests, that gap lay 0.3 and 0.4 eV above the measured edge of absorption.", "Coordinates of k are in the reciprocal axes of the conventional cell.", "The remaining notes are on the crystal's structure and ground state.", "In a crystal of molecules, the gap in r²SCAN+rVV10 was typically 35 to 45% narrower than by G₀W₀ in our tests."], "caution": "Some of these results are doubtful; see the notes after them.", "values": {"refractive_index_at_long_wavelengths": 1.83, "electronic_permittivity": 3.34, "refractive_index_at_589_nm": 1.91, "refractive_index_at_589_nm_by_polarisation": {"at 44° from a": 1.61, "at 29° from c": 2.02, "along b": 2.05}, "birefringence_at_long_wavelengths": 0.342, "birefringence_at_589_nm": 0.44, "abbe_number": 12, "onset_of_direct_absorption_at_1_per_μm_eV": 3.49, "onset_above_band_gap_eV": 0.08, "onset_of_direct_absorption_at_10_per_μm_eV": 3.49, "direct_absorption_at_589_nm_per_μm": 0, "efficiency_of_an_ideal_solar_cell_0.5_μm_thick_by_direct_absorption_percent": 1.2}, "structure": {"cell": {"a": 5.423, "b": 7.197, "c": 19.876, "beta": 105.22}, "sites": [["C", "4e", 0.0193, 0.1958, 0.2046], ["C", "4e", 0.0484, 0.0166, 0.8987], ["C", "4e", 0.1435, 0.1105, 0.1511], ["C", "4e", 0.2285, 0.2373, 0.6108], ["C", "4e", 0.3771, -0.0042, 0.1896], ["C", "4e", 0.3724, 0.5233, 0.0524], ["C", "4e", 0.4243, 0.3471, 0.0284], ["C", "4e", 0.451, 0.6815, 0.023], ["H", "4e", 0.0322, 0.5758, 0.5612], ["H", "4e", 0.0393, 0.5861, 0.2651], ["H", "4e", 0.1009, 0.1316, 0.8693], ["H", "4e", 0.1495, 0.7222, 0.8208], ["H", "4e", 0.1543, 0.2145, 0.7408], ["H", "4e", 0.221, 0.5598, 0.4243], ["H", "4e", 0.315, 0.6172, 0.718], ["H", "4e", 0.4168, 0.6793, 0.5392], ["H", "4e", 0.4753, 0.5647, 0.6534], ["H", "4e", 0.5126, 0.0817, 0.2271], ["P", "4e", 0.209, 0.4987, 0.1193], ["O", "4e", 0.3421, 0.2982, 0.5613]], "relaxed_in": "r²SCAN+rVV10", "starting_structure": "a measured one from the Crystallography Open Database"}, "ground_state": {"method": "r²SCAN+rVV10", "program": "dft", "energy_above_hull_meV_per_atom": 187, "magnetic_order": "none"}, "notes_on_the_results": {"notes": ["Every transition is moved up by 0.64 eV, which makes the least direct gap 3.49 eV, as in HSE06. The band gap in HSE06 is 3.40 eV, and without phonons nothing is absorbed between the two.", "The transition across r²SCAN+rVV10's least direct gap, at the zone-boundary point k = (0, 0.5, 0.5), is allowed: its Kane energy 2|p|²/m is 1.52 eV, as a mean over polarisations. Several states lie at each end, and the Kane energy is summed over those at one end.", "Some polarisation reaches 1 per μm at 3.49 eV, but from 4.01 to 4.23 eV none does, and only at 4.50 eV do they all. The first polarisation lies along b and the last at 43° from a, 90° apart. In between, the strongest absorption falls back to 0.00 per μm, at 4.04 eV.", "Up to 10 eV, the mean ε₂, smoothed by 0.1 eV, has 6 peaks, of which the lowest in energy and the most prominent are 4.5 at 3.7 eV, 2.1 at 4.5 eV, 4.8 at 5.3 eV and 2.4 at 7.3 eV.", "A weaker band lies below the main absorption, and the onset at 1 per μm may be either's."]}, "run_times": {"this_property": ["HSE06 single point with band energies (80 atoms, 18 k-points, bands at 7 k-points): 54 s on 32 vCPUs (Intel Xeon).", "r²SCAN+rVV10 single point with independent-particle optics (80 atoms, 24 k-points, 12-point k-mesh for the optics, 292 bands, k·p interpolation between the k-points): 30 s on 16 vCPUs (AMD EPYC).", "r²SCAN+rVV10 single point with independent-particle optics (80 atoms, 24 k-points, 1 k-point for the optics, 110 empty bands): 25 s on 16 vCPUs (Intel Xeon).", "Together these used 43 vCPU-minutes."]}}